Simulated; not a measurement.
{"formula": "Ti4GeSi7", "space_group": "P-1", "property": "dilute substitutional solute", "of": {"solute": "B", "on_the_site_of": "Si"}, "method": {"name": "r²SCAN supercell, relaxed in a fixed cell and corrected for its strain", "program": "dft", "known_error": "In pure non-magnetic metals, plain r²SCAN missed 22 measured heats of solution by 0.13 eV on average and up to 0.5, 32 changes of volume by 0.6 Å³ and up to 3.8, with transition metals' the worst, and 18 bindings with a vacancy by 0.07 eV and up to 0.2, and all three heats at saturation were 0.3 to 0.7 eV too high; no compound was checked."}, "notes": ["No site between the atoms was calculated, and B usually prefers one in a metal. Each relaxation kept its starting symmetry, so a lower form with less would have been missed. Zero-point motion and the entropy of vibrations are left out.", "An element's sites are numbered in the order in which the structure lists them."], "structure": {"cell": {"a": 7.152, "b": 7.91, "c": 7.931, "alpha": 89.77, "beta": 63.2, "gamma": 63.12}, "sites": [["Ti", "2i", 0.0044, 0.2903, 0.4467], ["Ti", "2i", 0.2472, 0.7085, 0.0511], ["Ti", "2i", 0.2579, 0.29, 0.9482], ["Ti", "2i", 0.4922, 0.7085, 0.553], ["Ge", "2i", 0.0746, 0.3806, 0.7202], ["Si", "2i", 0.062, 0.9993, 0.6249], ["Si", "2i", 0.175, 0.6223, 0.7817], ["Si", "2i", 0.1875, -0.0003, 0.8752], ["Si", "2i", 0.3129, 0.9994, 0.1247], ["Si", "2i", 0.3279, 0.3776, 0.2205], ["Si", "2i", 0.4295, 0.6127, 0.2782], ["Si", "2i", 0.4366, 0.0002, 0.3748]], "relaxed_in": "r²SCAN", "starting_structure": "an ordered model of a disordered alloy, made by putting other elements into a structure from the Materials Project or the Crystallography Open Database and relaxing it with the learned potential PET-OMat"}, "values": {"replaces": "Si", "site": ["Si", "2i", 0.4295, 0.6127, 0.2782], "heat_of_solution_from_its_element_eV": 0.37, "chemical_potential_of_the_replaced_atom_for_that_heat_from_its_element_eV": -0.05, "heat_of_solution_at_saturation_eV": 1.27, "change_of_volume_Å3_per_solute_atom": -7.0}, "ground_state": {"method": "r²SCAN", "program": "dft", "energy_above_hull_meV_per_atom": 21, "magnetic_order": "none"}, "notes_on_the_results": {"notes": ["One atom of B took the place of one of Si in a supercell of 96 atoms that repeats every 11.2 Å, and the atoms were relaxed in the fixed cell. Each of seven unlike sites was calculated.", "Its heat of solution on Si6 is 0.37 eV, counted from α-rhombohedral B (space group R-3m). That is for the growth of the host that favours the solute most, with a chemical potential, counted from the element at 0 K, of −0.05 eV for Si, in equilibrium with elemental Ge and solid TiSi from the Materials Project. It would be 0.40 eV on Si2, 0.41 eV on Si5, 1.16 eV on Si4, 1.17 eV on Si3, 1.18 eV on Si1 and 1.19 eV on Si7. At saturation the heat on Si6 is 1.27 eV, with chemical potentials, counted from the elements at 0 K, of −0.90 eV for B and −0.05 eV for Si, in equilibrium with elemental Ge, solid TiSi from the Materials Project and solid TiB₂ from the Materials Project. The higher that is, the less dissolves there. The other elements' sites weren't calculated, and may be cheaper. The host lies 21 meV per atom above its competing phases, which set the chemical potentials. Its own atoms' are on average that much higher, and one element's may be several times that, which would shift the heats.", "Relaxing moves the nearest atoms: 2 Si by 0.14 Å inwards on average; 6 Ti by 0.05 Å inwards on average. By the cell's stress and the host's bulk modulus, each atom of B would shrink the crystal by 7.0 Å³, or 49% of a mean atom's volume. For the fixed cell's strain, 0.01 eV has been taken off its energy there. No moment was put on the solute."]}, "run_times": {"this_property": ["Choice of a supercell: 2 s on 16 vCPUs (AMD EPYC).", "r²SCAN single point, 17 runs: from 39 s (24 atoms, 400 k-points) to 6.3 min (96 atoms, 100 k-points) on 16 vCPUs (AMD EPYC), summing to 52 min.", "r²SCAN relaxation in a fixed cell, 14 runs (96 atoms, 12 k-points): from 65 s (4 steps) to 95 s (6 steps) on 16 vCPUs (AMD EPYC), summing to 18 min.", "Together these used 19 vCPU-hours.", "Its runs, timed or not, include those on the perfect crystal, but not any shared ones behind its elements' energies and its competing phases."]}}